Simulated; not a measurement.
{"formula": "BaCu2As2", "space_group": "P4/mmm", "property": "orbital make-up of the electronic states", "method": {"name": "r²SCAN, with Löwdin's projections of the states", "program": "our DFT code", "known_error": "In our tests on 61 crystals, our DFT code and VASP agreed within 0.05 eV on a centre and 1 point on a share nine times in ten, but another choice of orbitals often changes a share by 10 to 60% of itself, and typically moves a centre by 0.1 eV, or by 0.3 for an early metal's d and 0.7 for a metal's p."}, "notes": ["Our DFT code projects the states on free atoms' orbitals, made orthogonal by Löwdin's method, and our own script averages over energy, so counts and shares are approximate.", "A shell's centre is the mean energy of the middle 80% of its filled states, over all its element's atoms, and its marks are the means around their 10% and 90% points. Its count includes its share of the bonds, so a formally empty shell has one too.", "Energies are from the Fermi level, and states are counted down to −12 eV, or −17 for Ba 5p, As 4s and As 4p. A shell may have gaps between its marks, so its centre is a mean and needn't be a level. Weight in a distant band can pull a mark far out, and the centre too.", "Densities of states are of both spins, and are converged to about 5%, except beside narrow peaks and in dips. Those at the Fermi level are averaged over about 0.1 eV, so beside a steep edge they take in its tail.", "The rest of the states lies in shells that aren't named, such as most elements' outer s, or in no orbital, as between the atoms. Most metals' empty p shells aren't projected on, so their neighbours' counts and shares take in part of that weight.", "The empty d shell of Ba is projected on for the shares, and not for the counts.", "The d shell of Ba is wide enough to take in part of the neighbours' states, so its weight at the Fermi level can be too high.", "These states are calculated without spin–orbit coupling, which would split Ba 5p."], "structure": {"cell": {"a": 4.014, "c": 6.498}, "sites": [["Ba", "1a", 0, 0, 0], ["Cu", "2e", 0, 0.5, 0.5], ["As", "2h", 0.5, 0.5, 0.2773]], "relaxed_in": "r²SCAN", "starting_structure": "a calculated one from the Alexandria database"}, "values": {"filled_shells": {"Ba 5p": {"electrons_per_atom": 6.0, "centre_eV": -14.21, "lower_mark_eV": -14.7, "upper_mark_eV": -13.1}, "Cu 3d": {"electrons_per_atom": 9.7, "centre_eV": -3.62, "lower_mark_eV": -4.7, "upper_mark_eV": -2.5}, "As 4s": {"electrons_per_atom": 1.8, "centre_eV": -11.47, "lower_mark_eV": -13.5, "upper_mark_eV": -6.9}, "As 4p": {"electrons_per_atom": 4.2, "centre_eV": -3.66, "lower_mark_eV": -6.5, "upper_mark_eV": -1.2}}, "states_at_the_fermi_level_per_eV_per_atom": 0.38, "mean_states_per_eV_per_atom_in_ranges_from_the_fermi_level": {"−1.5 to 0 eV": 0.24, "−0.3 to 0 eV": 0.29, "0 to 0.3 eV": 0.48, "0 to 1.5 eV": 0.43}, "shares_at_the_fermi_level_percent": {"As 4p": 47, "Ba 5d": 22, "Cu 3d": 15, "As 4s": 3, "the rest": 13}, "states_at_the_fermi_level_per_eV_per_atom_of_its_element": {"Ba 5d": 0.42, "Cu 3d": 0.14, "As 4s": 0.033, "As 4p": 0.45}}, "ground_state": {"method": "r²SCAN", "program": "our DFT code", "energy_above_hull_meV_per_atom": 74, "magnetic_order": "none"}, "notes_on_the_results": {"notes": ["Within 1.5 eV of the Fermi level the density of states, per eV and atom and averaged over about 0.1 eV, is highest (0.55) at +0.50 eV. Within 1.5 eV of the Fermi level it is lowest (0.21) at −0.70 eV.", "The remaining notes are on the crystal's structure and ground state.", "Another structure of this formula, one from the Materials Project in space group I4/mmm, lies 66 meV per atom below the crystal."]}, "run_times": {"this_property": ["Our DFT code, r²SCAN single point with density of states, 2 runs (5 atoms, 486 k-points, 2,560-point k-mesh for the density of states): 40 to 45 s each on 4 vCPUs (Intel Xeon).", "Of these, the runs added for the analysis of the shells (methods run: r²SCAN) used 2.7 vCPU-minutes.", "Of these, the runs added for the analysis of the Fermi level (methods run: r²SCAN) used 3.0 vCPU-minutes.", "A calculation may also rest on runs that weren't added for it."]}}